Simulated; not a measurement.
{"material": "amorphous SiO₂/largely crystalline HfO₂ with an oxide layer of 75% Mg and 25% Sr", "family": "dipole layers between amorphous silica and largely crystalline hafnia", "design": {"dopant": "Sr", "codopant": "Mg", "share": 75}, "added_cations_1e14_per_cm2": {"Mg": 5.44, "Sr": 1.81}, "method": "Learned potentials made this structure. NEP89 quenched the two films, and PET-MAD relaxed them, and then, with every mass set to 25 u, melted the middle of the stack at 5000 K, held it at 3200 K for 4.5 ps, cooled it to 1400 K in 9 ps and then to 100 K, and relaxed it. r²SCAN at 500 eV (PAW, Γ point, dipole correction) then relaxed it for up to 12 steps, towards 0.12 eV/Å. Atoms tagged 0 stayed where the potentials put them, and those tagged 2 moved as one body. The undoped stacks' and crystalline oxides' values were calculated beforehand in the DFT code, with the same PAW files. A threshold shift is the vacuum step of a blank, which is the same stack with a layer of HfO₂, less this stack's.", "check_against_measurements": "This method missed its check: for six elements, differences between mean shifts were 0.32 V off, where 0.25 was allowed and predicting no change gives 0.44. That supports a large change's direction, and not its size. The other quantities are unchecked. Measured with Sr alone, in other stacks: the most negative of five caps of unknown dose (Kirsch et al., Applied Physics Letters, 2008), whose shifts were 0.25 to 0.6 V in size (Sivasubramani et al., VLSI Symposium 2007).", "limits": "There is no silicon channel, gate metal or fixed charge, and the layer was put at the interface by hand. The potentials have no explicit long-range electrostatics. PET-MAD's energies favour large dipoles more than r²SCAN's do, so it probably exaggerates differences between layers. The slab's free faces can set its gap. The melt's height is fixed by an assumed volume for each oxide, which the added thickness mostly repeats.", "note": "This is one small glass. Its step scatters from glass to glass by 0.6 to 1.2 V, depending on the layer, so only the mean of many is a prediction. A state's shares are as the DFT code divides it among the atoms, and another division would give other shares.", "zero_of_the_shifts": "The blank only adds HfO₂ to HfO₂, which should shift nothing, yet its vacuum step lies 0.26 ± 0.05 V from that of the stack with no layer, for an unknown cause. So the zero of these shifts is unsure by about that much, and those from the blank were mostly more negative than the measured ones.", "threshold_shift_of_all_cells_V": {"mean": -0.595, "standard_error": 0.08, "cells": 128, "mean_from_the_stack_with_no_layer": -0.33}, "r2SCAN": {"vacuum_step_hafnia_less_silica_eV": -0.742, "slab_gap_eV": 4.477, "highest_filled_state_shares": {"O": 0.95, "Si": 0.0, "Hf": 0.05, "Sr": 0.0, "Mg": 0.0}, "lowest_empty_state_shares": {"O": 0.63, "Si": 0.12, "Hf": 0.11, "Sr": 0.05, "Mg": 0.08}, "threshold_shift_V": -0.843, "largest_force_left_eV_per_angstrom": 0.13, "dopants": {"Mg": {"effective_coordination_number": 4.33, "oxygen_bond_angstrom": 2.014, "share_of_its_oxygens_on_Si": 0.68, "share_of_its_oxygens_on_Hf": 0.55}, "Sr": {"effective_coordination_number": 4.38, "oxygen_bond_angstrom": 2.499, "share_of_its_oxygens_on_Si": 0.75, "share_of_its_oxygens_on_Hf": 0.38}}, "Si_O_Si_bridges": 40, "oxygens_on_one_Si": 16, "O_O_bonds": 0}, "structure_from_the_learned_potentials": {"cell_angstrom": [10.5, 10.5, 28.0], "elements": "O O Si O O O O Si O O O Si O O O Si O Si Si O O O O O O O Si O Si Si O O O Si O O Si O Si O Si O O O O Si O O Si O Si O O O O Si O O Si O O Si Si O O Si Si O Si Si O O O Hf O Hf O Hf Hf Hf Hf Hf O O O O O Hf O O O O O O O Hf O Hf O Hf O Hf O O Hf O Hf O Hf O O O Hf O O O O Hf O O O O O Hf O Hf Hf O O O Hf O Hf O O O O Hf O Hf O O O O O Sr Mg O O O Mg O O Sr O Mg Mg Mg Mg O", "tags": "0111011001111001111101001101100101010000011001100000110001111011000011011112221212222212111212112221222111221211112221221212112112111111222221211111111111111111", "positions_angstrom": [[8.967, 6.445, 8.125], [6.405, 6.948, 12.224], [1.806, 2.04, 15.494], [5.188, 6.653, 9.739], [9.405, 0.626, 8.011], [10.128, 4.827, 13.046], [9.396, 4.918, 10.368], [9.169, 3.607, 6.256], [5.308, 5.463, 5.298], [7.691, 3.216, 14.83], [0.865, 8.48, 15.133], [7.637, 7.961, 11.863], [2.023, 9.217, 12.292], [7.286, 8.563, 7.889], [1.901, 3.538, 7.538], [7.533, 0.414, 11.556], [8.802, 0.135, 10.63], [2.042, 4.316, 8.95], [9.858, 10.36, 9.385], [2.992, 9.367, 9.664], [4.008, 9.13, 7.378], [3.607, 4.773, 9.079], [6.119, 5.39, 7.73], [0.86, 5.498, 8.798], [4.042, 0.316, 11.477], [7.668, 1.297, 12.953], [3.455, 10.267, 8.373], [7.787, 3.89, 12.242], [3.253, 9.351, 11.267], [6.698, 5.622, 6.178], [3.082, 10.198, 5.216], [0.76, 0.31, 9.915], [2.336, 0.606, 7.55], [1.961, 7.228, 15.322], [7.866, 4.524, 5.831], [3.028, 3.278, 12.912], [9.377, 0.523, 6.384], [7.292, 7.122, 5.822], [1.704, 3.716, 5.935], [3.676, 7.601, 5.082], [1.979, 0.696, 5.955], [8.961, 7.902, 12.753], [5.602, 7.474, 17.212], [3.804, 6.419, 7.262], [4.608, 0.813, 8.896], [4.365, 3.684, 12.118], [6.454, 1.152, 10.644], [8.884, 2.026, 5.932], [8.414, 7.812, 8.799], [9.402, 3.874, 7.841], [4.685, 5.792, 8.453], [0.396, 0.261, 5.807], [4.527, 2.818, 10.757], [3.33, 2.654, 15.603], [2.661, 4.949, 5.373], [9.754, 5.168, 8.746], [0.123, 4.007, 5.574], [10.005, 2.58, 11.758], [7.184, 2.855, 13.341], [4.119, 8.002, 11.647], [7.868, 7.604, 10.295], [7.172, 8.71, 6.255], [9.374, 4.023, 11.781], [5.516, 2.964, 13.166], [8.358, 9.813, 5.886], [4.127, 9.036, 5.761], [3.829, 6.07, 5.679], [2.122, 2.226, 5.379], [5.053, 6.709, 11.352], [4.878, 1.277, 10.422], [5.762, 9.239, 5.589], [9.733, 8.76, 9.013], [9.11, 7.206, 17.171], [7.36, 3.158, 17.532], [2.125, 9.417, 17.479], [3.836, 9.431, 21.383], [0.335, 5.55, 22.863], [2.083, 1.594, 22.486], [5.227, 9.002, 15.387], [7.332, 4.187, 21.393], [5.529, 5.958, 18.742], [2.085, 6.847, 22.491], [9.074, 5.597, 20.911], [7.336, 7.995, 22.918], [9.072, 0.346, 20.9], [0.334, 7.992, 22.914], [3.874, 9.814, 19.347], [0.334, 4.184, 21.388], [7.286, 9.689, 19.067], [9.226, 9.735, 17.169], [0.313, 1.719, 19.127], [5.587, 8.316, 21.102], [7.46, 4.39, 19.159], [2.083, 5.596, 20.908], [0.38, 6.962, 19.007], [0.349, 8.404, 17.553], [7.332, 2.742, 22.915], [7.334, 9.433, 21.383], [9.081, 3.07, 21.099], [9.094, 5.82, 18.738], [9.083, 8.317, 21.099], [0.333, 9.432, 21.384], [7.328, 0.3, 22.857], [0.228, 4.444, 19.24], [7.471, 8.364, 17.484], [3.691, 1.732, 18.705], [9.08, 1.596, 22.485], [5.582, 3.07, 21.102], [2.049, 0.442, 18.792], [5.585, 5.599, 20.909], [5.692, 2.056, 17.181], [1.694, 6.771, 16.865], [0.255, 3.129, 17.667], [1.849, 0.986, 14.306], [3.836, 0.297, 22.856], [2.086, 3.067, 21.096], [0.334, 2.74, 22.908], [9.073, 0.581, 18.763], [5.581, 0.347, 20.898], [3.834, 7.991, 22.913], [1.442, 1.486, 16.968], [2.084, 8.317, 21.099], [7.186, 8.812, 15.431], [5.586, 6.846, 22.496], [4.417, 10.358, 14.286], [4.04, 3.296, 17.473], [5.582, 1.593, 22.486], [7.018, 9.47, 12.095], [3.93, 4.442, 19.241], [0.326, 0.299, 22.856], [5.518, 0.625, 18.735], [1.742, 3.493, 10.247], [2.071, 5.73, 18.777], [7.319, 1.711, 19.017], [0.267, 9.675, 19.234], [2.099, 4.135, 17.49], [7.331, 5.55, 22.873], [9.083, 6.847, 22.495], [3.831, 2.739, 22.915], [3.834, 4.183, 21.39], [2.081, 0.344, 20.903], [5.19, 9.944, 17.1], [3.834, 5.549, 22.865], [7.359, 6.922, 18.987], [9.054, 1.987, 17.226], [9.162, 9.718, 14.509], [3.945, 1.7, 13.942], [4.485, 5.276, 11.905], [9.179, 4.493, 17.048], [1.796, 6.135, 14.167], [2.442, 9.65, 14.19], [3.697, 6.891, 18.884], [3.421, 7.997, 15.218], [0.571, 7.115, 12.123], [0.676, 3.235, 15.265], [3.856, 8.516, 17.896], [9.388, 4.173, 14.965], [0.973, 1.915, 10.823], [1.511, 4.283, 13.678], [5.643, 4.584, 17.249]]}, "structure_after_r2SCAN": {"cell_angstrom": [10.5, 10.5, 28.0], "elements": "O O Si O O O O Si O O O Si O O O Si O Si Si O O O O O O O Si O Si Si O O O Si O O Si O Si O Si O O O O Si O O Si O Si O O O O Si O O Si O O Si Si O O Si Si O Si Si O O O Hf O Hf O Hf Hf Hf Hf Hf O O O O O Hf O O O O O O O Hf O Hf O Hf O Hf O O Hf O Hf O Hf O O O Hf O O O O Hf O O O O O Hf O Hf Hf O O O Hf O Hf O O O O Hf O Hf O O O O O Sr Mg O O O Mg O O Sr O Mg Mg Mg Mg O", "tags": "0111011001111001111101001101100101010000011001100000110001111011000011011112221212222212111212112221222111221211112221221212112112111111222221211111111111111111", "positions_angstrom": [[8.967, 6.445, 8.125], [6.345, 6.96, 12.232], [1.573, 1.932, 15.012], [5.155, 6.66, 9.742], [9.405, 0.626, 8.011], [9.703, 5.109, 12.958], [9.315, 4.912, 10.311], [9.169, 3.607, 6.256], [5.308, 5.463, 5.298], [7.497, 3.223, 14.644], [0.703, 8.221, 14.668], [7.515, 8.01, 11.764], [1.938, 9.179, 12.161], [7.286, 8.563, 7.889], [1.901, 3.538, 7.538], [7.41, 0.421, 11.439], [8.751, 0.256, 10.609], [2.025, 4.307, 8.944], [9.845, 10.412, 9.411], [2.99, 9.378, 9.649], [4.008, 9.13, 7.378], [3.575, 4.804, 9.08], [6.119, 5.39, 7.73], [0.86, 5.498, 8.798], [3.945, 0.421, 11.446], [7.535, 1.212, 12.897], [3.455, 10.267, 8.373], [7.658, 3.7, 12.012], [3.222, 9.37, 11.25], [6.698, 5.622, 6.178], [3.082, 10.198, 5.216], [0.719, 0.381, 10.0], [2.336, 0.606, 7.55], [1.814, 6.971, 14.854], [7.866, 4.524, 5.831], [2.834, 3.158, 12.62], [9.377, 0.523, 6.384], [7.292, 7.122, 5.822], [1.704, 3.716, 5.935], [3.676, 7.601, 5.082], [1.979, 0.696, 5.955], [8.842, 8.162, 12.61], [5.505, 7.206, 16.58], [3.804, 6.419, 7.262], [4.608, 0.813, 8.896], [4.21, 3.688, 11.993], [6.397, 1.302, 10.598], [8.884, 2.026, 5.932], [8.414, 7.812, 8.799], [9.402, 3.874, 7.841], [4.685, 5.792, 8.453], [0.396, 0.261, 5.807], [4.458, 2.907, 10.594], [3.125, 2.432, 15.142], [2.661, 4.949, 5.373], [9.754, 5.168, 8.746], [0.123, 4.007, 5.574], [10.228, 2.897, 11.991], [7.003, 2.779, 13.183], [4.125, 8.051, 11.644], [7.814, 7.496, 10.252], [7.172, 8.71, 6.255], [9.222, 4.122, 11.746], [5.351, 2.89, 13.0], [8.358, 9.813, 5.886], [4.127, 9.036, 5.761], [3.829, 6.07, 5.679], [2.122, 2.226, 5.379], [4.988, 6.714, 11.351], [4.821, 1.362, 10.376], [5.762, 9.239, 5.589], [9.7, 8.788, 9.104], [8.932, 7.014, 16.664], [7.163, 2.97, 16.992], [1.93, 9.247, 16.874], [3.652, 9.249, 20.848], [0.15, 5.368, 22.328], [1.899, 1.412, 21.951], [5.129, 8.714, 14.876], [7.148, 4.005, 20.858], [5.372, 5.752, 18.188], [1.9, 6.664, 21.956], [8.89, 5.415, 20.376], [7.152, 7.813, 22.383], [8.888, 0.164, 20.365], [0.15, 7.81, 22.378], [3.668, 9.598, 18.791], [0.15, 4.002, 20.853], [7.127, 9.51, 18.564], [9.072, 9.543, 16.696], [0.126, 1.531, 18.634], [5.403, 8.134, 20.567], [7.235, 4.229, 18.633], [1.899, 5.414, 20.372], [0.211, 6.778, 18.518], [0.17, 8.178, 17.055], [7.147, 2.56, 22.38], [7.149, 9.251, 20.848], [8.896, 2.888, 20.564], [8.905, 5.661, 18.263], [8.899, 8.134, 20.564], [0.149, 9.25, 20.849], [7.144, 0.118, 22.322], [0.056, 4.27, 18.743], [7.293, 8.192, 16.972], [3.508, 1.519, 18.174], [8.896, 1.414, 21.95], [5.398, 2.888, 20.566], [1.864, 0.242, 18.255], [5.401, 5.417, 20.374], [5.509, 1.834, 16.645], [1.462, 6.494, 16.369], [0.062, 2.94, 17.198], [1.547, 0.866, 13.816], [3.651, 0.115, 22.321], [1.901, 2.885, 20.561], [0.15, 2.558, 22.373], [8.887, 0.408, 18.255], [5.397, 0.165, 20.362], [3.65, 7.809, 22.378], [1.212, 1.284, 16.45], [1.9, 8.135, 20.564], [7.086, 8.739, 14.937], [5.401, 6.664, 21.961], [4.169, 10.156, 14.021], [3.862, 3.086, 16.963], [5.398, 1.411, 21.951], [6.769, 9.475, 11.763], [3.76, 4.255, 18.714], [0.142, 0.117, 22.321], [5.34, 0.412, 18.198], [1.671, 3.448, 10.194], [1.908, 5.52, 18.257], [7.136, 1.528, 18.48], [0.119, 9.48, 18.705], [1.919, 3.898, 17.019], [7.147, 5.368, 22.338], [8.899, 6.665, 21.96], [3.647, 2.557, 22.38], [3.65, 4.001, 20.855], [1.897, 0.162, 20.368], [5.112, 9.653, 16.622], [3.65, 5.367, 22.33], [7.165, 6.765, 18.481], [8.877, 1.783, 16.689], [9.085, 9.931, 14.291], [3.752, 1.46, 13.511], [4.399, 5.289, 11.9], [9.006, 4.328, 16.654], [1.7, 5.924, 13.657], [2.23, 9.529, 14.116], [3.538, 6.694, 18.282], [3.263, 7.753, 14.882], [0.382, 7.25, 11.96], [0.458, 3.145, 14.855], [3.657, 8.322, 17.297], [9.189, 4.287, 14.708], [1.066, 1.899, 11.045], [1.134, 4.11, 13.14], [5.454, 4.37, 16.709]]}, "run_times": ["melt and quench of 2 cells with the learned potential PET-MAD, 64 runs (160 atoms): 2,382 to 5,599 s each on 4 vCPUs (AMD EPYC, Intel Xeon).", "r²SCAN relaxation, 128 runs (160 atoms): 110 to 929 s each on 16 vCPUs (AMD EPYC, Intel Xeon).", "HSE06 single point, 4 runs (160 atoms): 426 to 671 s each on 16 vCPUs (AMD EPYC)."]}